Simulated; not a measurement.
{"formula": "Ca3Rh2Ge3O12", "space_group": "Ia-3d", "property": "band gap under pressure", "method": {"name": "r²SCAN, from cells of slightly less and more volume with the shape and atoms relaxed, at 0 K", "program": "dft", "known_error": "In our tests of r²SCAN on nine mostly stiff crystals without moments, the gap's dE/d ln V was on average 1.0 eV from the measured one and its dE/dP 7 meV per GPa, though a soft crystal's error per GPa can be many times that."}, "notes": ["The remaining notes are on the crystal's structure and ground state.", "In our tests on compounds of Rh, Ir, Pd, Pt or Au with oxygen or a halogen, the gap in r²SCAN was typically 30 to 50% narrower than HSE06's, which may itself be too wide."], "structure": {"cell": {"a": 12.36}, "sites": [["Ca", "24c", 0.125, 0, 0.25], ["Rh", "16a", 0, 0, 0], ["Ge", "24d", 0.375, 0, 0.25], ["O", "96h", 0.0338, 0.0532, 0.6536]], "relaxed_in": "r²SCAN", "starting_structure": "a calculated one from the Materials Project"}, "values": {"gap_slope_with_pressure_meV_per_GPa": 17.8, "gap_slope_with_log_volume_eV": -2.6, "least_direct_gap_slope_with_log_volume_eV": -2.52, "hydrostatic_bulk_modulus_GPa": 146}, "ground_state": {"method": "r²SCAN", "program": "dft", "energy_above_hull_meV_per_atom": 0, "band_gap_eV": 2.13, "magnetic_order": "none"}, "notes_on_the_results": {"notes": ["With 2% less and more volume (steps of 0.02 in ln V), and the shape and atoms relaxed, the pressure changes by +3.06 and −2.78 GPa, which is a bulk modulus of 146 GPa.", "The r²SCAN gap changes by +52 meV when squeezed and by −52 meV when stretched, so dE/d ln V is −2.60 eV and dE/dP is 17.8 meV per GPa.", "The least direct gap changes by +51 meV when squeezed and by −50 meV when stretched, so its dE/d ln V is −2.52 eV and its dE/dP is 17.2 meV per GPa."]}, "run_times": {"this_property": ["r²SCAN relaxation in a fixed cell, 3 runs (80 atoms, 4×4×4 k-mesh): from 15 s (2 steps) to 89 s (4 steps) on 16 vCPUs, summing to 2.6 min.", "r²SCAN single point with band energies, 6 runs (80 atoms, 3×3×3 k-mesh, bands at 16 k-points): 17 to 39 s each on 16 vCPUs, summing to 2.9 min.", "Together these used 89 vCPU-minutes."]}}